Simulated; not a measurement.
{"formula": "Ag2MgMn2O6", "space_group": "R-3", "property": "refractive index and optical absorption", "method": {"name": "r²SCAN+U by independent particles, moved to HSE06's gap, without excitons, local fields, phonons or spin–orbit coupling", "program": "dft", "known_error": "We have no test on magnets, and in our tests on 54 other crystals with direct gaps over 1.2 eV, it missed the refractive index measured below the gap by 3% on average."}, "notes": ["In a magnet one shift for all transitions is crude, and those within an ion's own shell, which colour many such crystals, are missing.", "The onsets share the error of HSE06's gap. In our tests on 44 magnetic insulators of 3d metals, HSE06 missed the measured gap, mostly an edge of absorption, by 0.7 eV on average, and was usually too wide.", "Coordinates of k are in the reciprocal axes of the conventional cell.", "The remaining notes are on the crystal's structure and ground state.", "In our tests on oxides, the gap in r²SCAN with a U missed measured ones by 0.5 eV on average, and was about as often too wide as too narrow.", "r²SCAN+U can choose the wrong magnetic order, or give one to a crystal that really has none."], "caution": "The crystal's structure or ground state is in some doubt; see the notes after the results.", "structure": {"cell": {"a": 5.018, "c": 17.422}, "sites": [["Ag", "6c", 0, 0, 0.1646], ["Mg", "3a", 0, 0, 0], ["Mn", "6c", 0, 0, 0.3368], ["O", "18f", 0.0059, 0.3561, 0.9416]], "relaxed_in": "r²SCAN+U (U = 1.7 eV on Mn)", "starting_structure": "a calculated one from the Materials Project"}, "values": {"refractive_index_at_long_wavelengths": 2.44, "electronic_permittivity": 5.97, "refractive_index_at_589_nm": 2.66, "refractive_index_at_589_nm_by_polarisation": {"across c": 2.67, "along c": 2.62}, "birefringence_at_long_wavelengths": 0.037, "birefringence_at_589_nm": 0.048, "abbe_number": null, "onset_of_direct_absorption_at_1_per_μm_eV": 2.65, "onset_above_band_gap_eV": 0.08, "onset_of_direct_absorption_at_10_per_μm_eV": 3.03, "direct_absorption_at_589_nm_per_μm": 0, "efficiency_of_an_ideal_solar_cell_0.5_μm_thick_by_direct_absorption_percent": 9.3}, "ground_state": {"method": "r²SCAN+U", "program": "dft", "energy_above_hull_meV_per_atom": 42, "magnetic_order": "ferromagnetic", "kind_of_order_is_decided_in_this_method": false}, "notes_on_the_results": {"notes": ["Every transition is moved up by 1.04 eV, which makes the least direct gap 2.65 eV, as in HSE06. The band gap in HSE06 is 2.57 eV, and without phonons nothing is absorbed between the two.", "The transition across r²SCAN+U's least direct gap, at a point near k = (0.3, 0.3, 0.75), is weak: its Kane energy 2|p|²/m is 0.28 eV, as a mean over polarisations (0.35 across c and 0.14 along c). No transition at that point up to 3.0 eV higher has a mean Kane energy of 1 eV.", "The polarisations' onsets lie close together: their spread, from where one reaches 1 per μm to where all do, is 0.02 eV.", "Up to 10 eV, the mean ε₂, smoothed by 0.1 eV, has a peak of 7.1 at 4.4 eV.", "The mean index rises by 0.2644 from 656 to 486 nm, for an Abbe number of 6.3, which doesn't count, since the crystal absorbs at or near those wavelengths.", "Sunlight (AM1.5G) offers 5.4 mA/cm² above the band gap of 2.57 eV, of which a film 500 nm thick on a mirror, with no reflection at its front, absorbs 4.4 by direct transitions. With only the radiative loss of a perfect absorber with that gap, a film's efficiency would be 9.3%.", "The remaining notes are on the crystal's structure and ground state.", "Learned potentials relaxed some other structures of this formula and put them higher, and DFT didn't calculate them, so one may still be lower.", "The magnetic order is undecided, since the lowest states are too close to rank with confidence.", "The gap depends on the order: in r²SCAN+U and on the same k-points, another state, with opposed spins and no net moment, has a gap that is 0.15 eV wider."]}, "run_times": {"this_property": ["HSE06 single point with band energies (11 atoms, 4×4×4 k-mesh, bands at 3 k-points, spin-polarised): 55 s on 16 vCPUs (Intel Xeon).", "r²SCAN+U single point with independent-particle optics (11 atoms, 400 k-points, 100 bands, k·p interpolation between the k-points, spin-polarised): 69 s on 16 vCPUs (Intel Xeon).", "r²SCAN+U single point with independent-particle optics (11 atoms, 400 k-points, 1 k-point for the optics, 26 empty bands, spin-polarised): 29 s on 16 vCPUs (Intel Xeon).", "Together these used 41 vCPU-minutes."]}}